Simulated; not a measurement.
{"formula": "CaNi6Ga6", "space_group": "Immm", "property": "relaxed structure and formation energy", "method": {"name": "r²SCAN", "program": "dft", "known_error": "On alloys and other crystals with few anions or none in our tests, it missed measured formation enthalpies by 0.05 eV per atom and volumes by 1.5% on average. Its competing phases and elements may have used any of our builds. Put on one zero, their energies agreed within 0.13 meV per atom in nine of ten, but about one magnetic run in fifty ended in another state."}, "notes": ["A learned potential took the relaxation's first steps, and DFT finished it. No distortion of lower symmetry was looked for, except any that an order of spins or orbitals brings, so the crystal may be unstable against one.", "The hull is built from a list of measured and predicted phases of these elements, in the same method. Most of those were relaxed by a learned potential and then loosely by DFT, which in a few left the potential's cell as it was.", "In our tests the cohesive energies of 22 transition metals missed by 0.4 eV per atom on average, and a compound carries its elements' errors in proportion.", "The states at the Fermi level are averaged over about 0.1 eV.", "A label such as Ni1 counts that element's sites, in the structure's order.", "The formation energy is relative to fcc Ca, ferromagnetic fcc Ni and α-Ga.", "Our list of phases has no other structure of this formula, so none was compared."], "values": {"formation_energy_eV_per_atom": -0.421, "energy_above_hull_meV_per_atom": 22, "cohesive_energy_eV_per_atom": 4.04, "band_gap_eV": 0.0, "states_at_fermi_level_per_eV_per_atom": 0.51, "unenhanced_sommerfeld_coefficient_mJ_per_K2_per_mol_of_atoms": 1.2, "density_g_per_cm3": 7.72, "volume_Å3_per_atom": 13.42, "magnetic_order": "none", "dimensions_of_bonding": 3, "is_polar": false, "nearest_neighbours_Å": {"Ni–Ga": 2.46, "Ni–Ni": 2.48, "Ca–Ga": 2.79}, "neighbours": {"Ca": "8 Ga (2 at 2.79, 4 at 2.95 and 2 at 2.96 Å) and 12 Ni (4 at 3.17 and 8 at 3.21 Å)", "Ni1": "4 Ni at 2.48 Å, 6 Ga (2 at 2.50, 2 at 2.53 and 2 at 2.62 Å) and 2 Ca at 3.17 Å [distorted icosahedron]", "Ni2": "6 Ga (2 at 2.46, 2 at 2.53 and 2 at 2.59 Å), 4 Ni (2 at 2.48 and 2 at 2.49 Å) and 2 Ca at 3.21 Å [icosahedron]", "Ga1": "6 Ni (4 at 2.59 and 2 at 2.62 Å), 7 Ga (1 at 2.60, 2 at 3.00 and 4 at 3.11 Å) and 1 Ca at 2.79 Å", "Ga2": "6 Ni (2 at 2.50 and 4 at 2.53 Å), 7 Ga (1 at 2.66, 2 at 2.84 and 4 at 3.11 Å) and 1 Ca at 2.96 Å", "Ga3": "6 Ni (4 at 2.46 and 2 at 2.53 Å), 4 Ga (2 at 2.84 and 2 at 3.00 Å) and 2 Ca at 2.95 Å"}, "lowest_mixture_of_other_formulas": [{"formula": "CaNi2Ga3", "space_group": "Cmcm", "share_of_atoms": 0.462, "formation_energy_eV_per_atom": -0.514, "structure_is_from": "the Materials Project"}, {"formula": "Ni13Ga9", "space_group": "C2/m", "share_of_atoms": 0.423, "formation_energy_eV_per_atom": -0.376, "structure_is_from": "the Materials Project"}, {"formula": "NiGa", "space_group": "P6/mmm", "share_of_atoms": 0.115, "formation_energy_eV_per_atom": -0.402, "structure_is_by_analogy": true}], "energy_above_that_mixture_meV_per_atom": 22}, "structure": {"cell": {"a": 4.972, "b": 8.172, "c": 8.588}, "sites": [["Ca", "2a", 0, 0, 0], ["Ni", "4h", 0, 0.2595, 0.5], ["Ni", "8k", 0.25, 0.25, 0.25], ["Ga", "4g", 0, 0.341, 0], ["Ga", "4i", 0, 0, 0.3449], ["Ga", "4j", 0.5, 0, 0.1851]], "relaxed_in": "r²SCAN", "before_relaxation": {"source": "a calculated one from the Alexandria database", "space_group": "Immm", "cell": {"a": 5.023, "b": 8.261, "c": 8.722}, "sites": [["Ca", "2a", 0, 0, 0], ["Ni", "4h", 0, 0.2595, 0.5], ["Ni", "8k", 0.25, 0.25, 0.25], ["Ga", "4g", 0, 0.34, 0], ["Ga", "4i", 0, 0, 0.344], ["Ga", "4j", 0.5, 0, 0.1831]]}}, "notes_on_the_results": {"notes": ["The NiGa in the mixture lies 41 meV per atom below a measured form, which is in space group Pm-3m (COD 1523760).", "The relaxed crystal is itself among the listed phases, one from Alexandria.", "No lower state came from starting with parallel or opposed spins."]}, "run_times": {"relaxation_and_ground_state": ["The learned potential PET-OMat, first guess at the structure, which DFT may not use (13 atoms): 7 s on 4 vCPUs (AMD EPYC).", "r²SCAN single point, 6 runs (13 atoms): from 8 s (180 k-points, light settings) to 30 s (180 k-points, spin-polarised, light settings) on 4 vCPUs (AMD EPYC), summing to 2.0 min.", "r²SCAN single point, 5 runs: from 12 s (13 atoms, 540 k-points) to 19 s (13 atoms, 180 k-points, spin-polarised, light settings) on 16 vCPUs (AMD EPYC), summing to 83 s.", "r²SCAN relaxation (13 atoms, 256 k-points, 6 steps): 16 s on 16 vCPUs (AMD EPYC).", "r²SCAN single point with band energies (13 atoms, 256 k-points, bands at 228 k-points): 17 s on 16 vCPUs (AMD EPYC).", "Together these used 40 vCPU-minutes."]}}